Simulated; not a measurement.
{"formula": "C21H14ClNO", "space_group": "P-1", "property": "effective masses", "method": {"name": "r²SCAN+rVV10 without spin–orbit coupling or phonons, as the bare bands' conductivity masses, averaged over each edge's carriers at 300 K", "program": "The DFT code and BoltzTraP2 26.3.1"}, "notes": ["A carrier's mass is the harmonic mean over directions.", "The distance to the next band is the least at one k-point, among the states within 0.1 eV of the edge.", "A density-of-states mass gives the effective density of states at 300 K, and can lie under the conductivity mass where a band isn't parabolic.", "Coordinates of k are in the reciprocal axes of the conventional cell.", "The remaining notes are on the crystal's structure and ground state.", "In a crystal of molecules, the gap in r²SCAN+rVV10 was typically 35 to 45% narrower than by G₀W₀ in our tests."], "structure": {"cell": {"a": 7.526, "b": 8.707, "c": 12.017, "alpha": 104.26, "beta": 92.94, "gamma": 93.9}, "sites": [["C", "2i", 0.0044, 0.2252, 0.2813], ["C", "2i", 0.0092, 0.8101, 0.8381], ["C", "2i", 0.0463, 0.1925, 0.7087], ["C", "2i", 0.0696, 0.2495, 0.9782], ["C", "2i", 0.0762, 0.1731, 0.593], ["C", "2i", 0.0747, 0.2927, 0.1041], ["C", "2i", 0.0964, 0.366, 0.3449], ["C", "2i", 0.1637, 0.4355, 0.1686], ["C", "2i", 0.1743, 0.4715, 0.2879], ["C", "2i", 0.194, 0.2021, 0.7853], ["C", "2i", 0.2084, 0.2315, 0.9106], ["C", "2i", 0.248, 0.1612, 0.5537], ["C", "2i", 0.3498, 0.5977, 0.7779], ["C", "2i", 0.3654, 0.1926, 0.746], ["C", "2i", 0.3953, 0.1705, 0.6304], ["C", "2i", 0.4126, 0.1415, 0.1147], ["C", "2i", 0.4076, 0.6213, 0.8929], ["C", "2i", 0.4178, 0.7022, 0.7171], ["C", "2i", 0.4691, 0.2517, 0.0548], ["C", "2i", 0.4675, 0.1655, 0.23], ["C", "2i", 0.494, 0.2151, 0.8456], ["H", "2i", 0.0364, 0.8329, 0.4685], ["H", "2i", 0.0619, 0.7739, 0.0675], ["H", "2i", 0.0595, 0.8571, 0.6755], ["H", "2i", 0.0874, 0.7989, 0.2619], ["H", "2i", 0.0813, 0.92, 0.8873], ["H", "2i", 0.1063, 0.3944, 0.4382], ["H", "2i", 0.2246, 0.5189, 0.1252], ["H", "2i", 0.2454, 0.5824, 0.3362], ["H", "2i", 0.2659, 0.1471, 0.4629], ["H", "2i", 0.2543, 0.4994, 0.7358], ["H", "2i", 0.3208, 0.04, 0.0728], ["H", "2i", 0.3593, 0.5394, 0.9415], ["H", "2i", 0.4186, 0.0834, 0.2781], ["H", "2i", 0.4707, 0.8368, 0.3986], ["O", "2i", 0.3434, 0.7865, 0.1518], ["N", "2i", 0.3933, 0.2378, 0.9418], ["Cl", "2i", 0.3597, 0.6661, 0.5707]], "relaxed_in": "r²SCAN+rVV10", "starting_structure": "a measured one from the Crystallography Open Database"}, "values": {"electron_mass_mₑ": 6.4, "electron_masses_by_direction_mₑ": {"at 18° from a": 4.7, "at 13° from [101]": 6.6, "at 4° from the normal to the ac plane": 9.8}, "electron_density_of_states_mass_mₑ": 5.2, "effective_density_of_conduction_states_at_300_K_per_cm3": 3e+20, "conduction_bottom_at": "zone-boundary point k = (0.5, 0, 0)", "distance_to_the_next_conduction_band_eV": 0.01, "hole_mass_mₑ": 15, "hole_masses_by_direction_mₑ": {"at 8° from [10−1]": 7.0, "at 24° from the normal to the bc plane": 30, "at 6° from the normal to the ac plane": 42}, "hole_density_of_states_mass_mₑ": 10, "effective_density_of_valence_states_at_300_K_per_cm3": 7.9e+20, "valence_top_at": "near k = (−0.36, 0.12, 0.12)", "distance_to_the_next_valence_band_eV": 0.01}, "ground_state": {"method": "r²SCAN+rVV10", "program": "dft", "energy_above_hull_meV_per_atom": 233, "magnetic_order": "none"}, "notes_on_the_results": {"notes": ["The valence band comes within 0.02 eV of its top at the zone-boundary point k = (0.5, 0, 0) too.", "The remaining notes are on the crystal's structure and ground state.", "Its volume ends 7% smaller than in the measured structure from which it began. The calculation leaves out thermal and zero-point expansion."], "on_the_method": {"known_error": "We have no test on crystals of molecules or on bands as narrow as its electrons' and holes', whose masses depend strongly on the functional, and whose real carriers often hop as small polarons."}}, "run_times": {"this_property": ["r²SCAN+rVV10 single point with band energies, 6 runs (76 atoms, 18 k-points): from 7 s (bands at 1 k-point) to 74 s (bands at 320 k-points) on 16 vCPUs (AMD EPYC), summing to 4.3 min.", "BoltzTraP2, band interpolation and Boltzmann transport (76 atoms, 6 bands, 282 irreducible k-points): 4 s on 4 vCPUs (AMD EPYC).", "Together these used 70 vCPU-minutes."]}}